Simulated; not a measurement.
{"subject": "SnO₂ with Nb on 3.12% of the Sn sites (8.6×10²⁰ cm⁻³)", "series": ["Dopants on 3.12% of the Sn sites of SnO₂ (8.6×10²⁰ cm⁻³)", "Nb on Sn in SnO₂"], "host": {"name": "SnO₂", "space_group": "P4_2/mnm", "conventional_vectors_ang": {"a": [4.759, 0.0, 0.0], "b": [0.0, 4.759, 0.0], "c": [0.0, 0.0, 3.201]}, "about": "Its lattice was relaxed beforehand in our DFT code, with r²SCAN.", "conduction_edge_at": "Γ", "valence_edge_at": "Γ"}, "cell": {"about": "One neutral dopant in a periodic cell with the undoped lattice, so the dopants form an ordered array, all of them substitutional, with no pairs, clusters or compensating defects. It doesn't show whether so much can be dissolved, or how much of it would be active in a real sample. In particular, one neutral dopant can't form a negative DX centre by taking another's electron.", "formula": "Sn31O64Nb", "nearest_dopants_apart_ang": 11.5, "vectors_ang": [[9.519, 0.0, 6.402], [0.0, 9.519, 6.402], [-9.519, 0.0, 6.402]]}, "structure": {"method": "r²SCAN in VASP 6.6.1 (our patched build), on a k-mesh of 3×3×3, through Γ, with our own optimiser. PBEsol first relaxed 6 starts with no symmetry in a cell of 72 atoms: the dopant on its site, with its neighbours moved out or in, with a bond broken in either of two ways, and shaken. r²SCAN then relaxed the lowest few there, each with the symmetry that it nearly had, and the best once more with no symmetry and a bond stretched. The lowest, and up to three others that might be lower at this concentration, were then relaxed in this cell. A form with less symmetry is taken only if it's lower by about 0.03 eV. In r²SCAN, a dopant whose valence differs from the replaced atom's began with a moment, and unless one is given lost it, or was lower without it. A hybrid's own relaxation, which wasn't run, might trap a carrier that this leaves free.", "site": "Sn site, beside 6 O", "point_group": "mmm", "keeps_the_site's_symmetry": true, "dopant's_move_ang": 0.0, "bonds_ang": ["O 2.016", "O 2.016", "O 2.029", "O 2.029", "O 2.029", "O 2.029"], "moment_bohr_magnetons": 0.54, "the_replaced_atom's_bonds_ang": ["O 2.058", "O 2.058", "O 2.067", "O 2.067", "O 2.067", "O 2.067"], "atoms_near_the_dopant_ang": ["Nb 0.000 0.000 0.000", "O 1.425 1.425 0.000", "O -1.425 -1.425 0.000", "O 0.911 -0.911 -1.567", "O 0.911 -0.911 1.567", "O -0.911 0.911 -1.567", "O -0.911 0.911 1.567", "Sn 0.000 0.000 3.212", "Sn 0.000 0.000 -3.212", "O 1.454 -3.302 0.000", "O 3.302 -1.454 0.000", "O -3.302 1.454 0.000", "O -1.454 3.302 0.000", "Sn 2.382 -2.382 -1.599", "Sn 2.382 -2.382 1.599", "Sn -2.382 2.382 -1.599", "Sn -2.382 2.382 1.599", "Sn 2.384 2.384 1.604", "Sn -2.384 -2.384 1.604", "Sn 2.384 2.384 -1.604", "Sn -2.384 -2.384 -1.604", "O 1.453 1.453 3.194", "O -1.453 -1.453 3.194", "O 1.453 1.453 -3.194", "O -1.453 -1.453 -3.194"]}, "bands": {"method": "Each method is a self-consistent run in VASP 6.6.1 (our patched build) on the structure above, with a Gaussian smearing of 0.08 eV and no spin–orbit coupling. Our own script unfolds its orbitals by projecting them on the host's Bloch states. A doped cell's band edge is where most of the weight of the host's edge state has gone, so the dopant's own states may lie in the gap beyond it. Where the dopant splits degenerate states, an edge or valley is the mean of those that fold onto one k-point of the cell. Changes are from the same cell with no dopant, and an edge's own shift is against the mean potential at the cores of the host's atoms beyond the dopant's neighbours. A share on an atom is that of the weight within all the atoms' spheres. Carriers count as free where over half of their orbital (or 35%, if that gives a whole number of them) lies on the host's few states nearest the edge, or nearly all on its nearest dozen, and the edge itself holds some. Two filled orbitals that share one such state evenly count as one. The plane waves reach 430 eV, with the PAW files Nb_sv, O_GW and Sn_d. The undoped host's Fermi surface for that many carriers comes from fine k-meshes of its primitive cell, in the same method, at 0 K, and gives the rigid bands' values. The unfolded band's shift and slope at one pair of k-points then give the values with the dopant, and those with the same carriers in a uniform background in its place. Those points lie away from the array's Bragg planes, on HSE06's surface for the nearest of 0.5, 1, 2 or 3 carriers in the cell. An ordered array also slows an orbital just by mixing in the host's states that it folds nearby, as a random alloy wouldn't. So the slope is divided by that which the same mixture of up to 14 of the nearest would have in the rigid bands. The Fermi level and the edges keep the array's repulsion between those states, except among nearly level ones, whose mean is taken. The optical mass is ne²/ε₀ωp², with ωp unscreened, so a measured plasma edge lies lower by about √ε∞. It has no enhancement by phonons. None of these functionals has the carriers' dynamical screening, which narrows a real doped crystal's gap, and only the hybrid has part of their exchange. The absorption edge is the lowest vertical transition that the carriers don't block, whether or not it's allowed, with no excitons or band tails. The band that holds no carriers is taken to shift as its edge does. The array folds host states near the conduction edge onto each other, and the dopant's self-consistent potential mixes them. The scattering potential is the root-mean-square matrix element between those that first become nearly level, about 1.28 eV from the edge and 0.66 Å⁻¹ apart, times the cell's volume. Where a second band is nearly level at the same wavevector, the mean includes the element with it too, which may be zero by symmetry. In the Born approximation the rate of scattering between them goes as its square. It isn't a mobility, and says nothing of scattering between other states. It's left out where the dopant mixes them strongly with further levels. Levels are from the doped cell's valence edge, and their ranges are over the k-points that were run. The dopant's own are the states with over a quarter of their weight on it, within the energies that were looked at.", "known_error": "The masses missed our check against measured plasma energies: for 10 pairs of host and dopant, HSE06's median error was 32%, and the meta-GGAs' 19 to 34%. In HSE06, Mo in In₂O₃ got no mass, and counts as a miss. P in Ge was within 1%, Sn in In₂O₃ about 10% too light, C in GaAs 45% too heavy, and Nb in SrTiO₃ 65% too light. Two labs' masses for Al in ZnO themselves differ by a factor of 1.8. The rise of the absorption edge, or of the Fermi level over the valence edge, missed our check: for 10 donors in oxides and GaN, HSE06's was always above the measured one, by a median of 0.24 eV, or 82%, and the meta-GGAs' by 0.23 to 0.29 eV. It had the right order in 39 of the 41 pairs of one lab's samples that differ by over 0.05 eV. The gap's narrowing by carriers missed our check: for Si in β-Ga₂O₃ and Zn in GaAs, HSE06 gave only about 12% of that inferred from measurements, and the meta-GGAs about 5%. Which of a dopant's carriers are bound, and its own levels, weren't checked against measurements, and one dopant in a cell can't be a mixture of charge states. Mo on 6.25% of In₂O₃'s In sites has no free electrons here in HSE06, though measured Mo-doped films have 2 to 5×10²⁰ cm⁻³. In our tests on F in ZnO and Al in Si, a cutoff of 620 eV with finer grids moved the meta-GGAs' change of gap, Fermi level and mass by at most 1%. For Al in 54 atoms of Si, a finer k-mesh moved HSE06's by 3%, 1% and under 1%. The array's shape matters. For 147 dopants in two shapes of cell, scaled to one concentration, r²SCAN's change of gap differed by a median of 0.012 eV (28% of it), and for one in ten by over 0.04 eV, or more than its own size. Between two shapes of cell, for 120 donors and acceptors in r²SCAN, the dopant's effect on the Fermi level differed by a median of 0.006 eV (2% of its depth), and for one in ten by over 0.04 eV (9%). Its effect on the mass differed by under 4% of the mass for nine in ten. ", "r²SCAN, a meta-GGA": {"k_mesh": "3×3×3, through Γ", "spin": "It was started with a moment, and the array's moments are all parallel. An edge's level is the two spins' mean.", "outcome": "The dopant mixes so strongly with the host's conduction band that its electrons are neither clearly free nor clearly bound, so they are given no number, Fermi level or mass.", "moment_bohr_magnetons": {"in_the_dopant's_sphere": 0.41, "in_its_neighbours'": -0.04}, "undoped_gap_eV": 1.787, "gap_change_eV": 0.116, "conduction_edge": {"shift_eV": 0.096, "weight_kept_percent": 96, "on_the_dopant_percent": 0.7, "minority_spin_over_majority_eV": 0.008}, "valence_edge": {"shift_eV": -0.02, "weight_kept_percent": 99, "on_the_dopant_percent": 0.0, "minority_spin_over_majority_eV": -0.001}, "scattering_potential_for_electrons_eV_ang3": 68.0, "dopant's_own_levels": [{"shell": "d", "lies": "in the conduction band", "spin": "majority", "mean_eV": 2.57, "range_eV": [2.49, 2.61], "filled_percent": 57, "on_the_dopant_percent": 65}, {"shell": "d", "lies": "in the conduction band", "spin": "majority", "mean_eV": 3.88, "range_eV": [3.69, 4.08], "filled_percent": 0, "on_the_dopant_percent": 67}, {"shell": "d", "lies": "in the conduction band", "spin": "minority", "mean_eV": 3.98, "range_eV": [3.55, 4.26], "filled_percent": 0, "on_the_dopant_percent": 66}], "energies_looked_at_eV": [-1.2, 5.4]}, "TASK, a meta-GGA made for band gaps": {"k_mesh": "3×3×3, through Γ", "spin": "It was started with a moment, and the array's moments are all parallel. An edge's level is the two spins' mean.", "outcome": "States that aren't host-like lie at the Fermi level and pin it, so each dopant gives about 0.27 free electrons to the host's conduction band, or 2.3×10²⁰ cm⁻³. That is our estimate of what the band holds once it has one Fermi level with those states, whose own levels are held fixed. The run's coarse k-mesh counts 0.12. It's more sensitive still to the dopant's bonds, which are r²SCAN's in every method. ", "moment_bohr_magnetons": {"in_the_dopant's_sphere": 0.68, "in_its_neighbours'": -0.13}, "undoped_gap_eV": 2.652, "gap_change_eV": 0.104, "conduction_edge": {"shift_eV": 0.107, "weight_kept_percent": 95, "on_the_dopant_percent": 0.9, "minority_spin_over_majority_eV": 0.02}, "valence_edge": {"shift_eV": 0.003, "weight_kept_percent": 99, "on_the_dopant_percent": 0.0, "minority_spin_over_majority_eV": -0.006}, "free_electrons": {"with_the_dopant": {"fermi_level_above_the_conduction_edge_eV": 0.466, "fermi_level_above_the_valence_edge_eV": 3.223, "absorption_edge's_rise_eV": 0.639}, "undoped_with_rigid_bands": {"fermi_level_above_the_conduction_edge_eV": 0.488, "absorption_edge's_rise_eV": 0.559, "optical_mass_in_electron_masses": 0.312, "optical_mass_by_axis": {"across c": 0.334, "along c": 0.276}, "unscreened_plasma_energy_eV": 1.01, "states_at_the_fermi_level_per_eV_cm3": 7.9e+20}}, "conduction_band_at_the_level_that_0.5_electrons_for_each_dopant_would_reach": {"slope_over_the_undoped_band's": 0.98, "with_only_the_seven_nearest_put_down_to_the_array": 0.97, "with_the_array's_own_slowing": 0.95, "weight_kept_percent": 96, "on_the_dopant_percent": 0.3, "on_the_replaced_atom_when_undoped_percent": 1.8}, "scattering_potential_for_electrons_eV_ang3": 86.0, "dopant's_own_levels": [{"shell": "d", "lies": "in the conduction band", "spin": "majority", "mean_eV": 3.21, "range_eV": [3.19, 3.23], "filled_percent": 88, "on_the_dopant_percent": 74}, {"shell": "d", "lies": "in the conduction band", "spin": "majority", "mean_eV": 4.74, "range_eV": [4.52, 4.89], "filled_percent": 0, "on_the_dopant_percent": 69}, {"shell": "d", "lies": "in the conduction band", "spin": "minority", "mean_eV": 5.32, "range_eV": [4.96, 5.66], "filled_percent": 0, "on_the_dopant_percent": 62}], "energies_looked_at_eV": [-1.2, 6.3], "notes": ["The sampled k-points lie too far beyond this Fermi surface to give a mass with the dopant."]}, "LAK, a meta-GGA made for gaps and bonding": {"k_mesh": "3×3×3, through Γ", "spin": "It was started with a moment, and the array's moments are all parallel. An edge's level is the two spins' mean.", "outcome": "States that aren't host-like lie at the Fermi level and pin it, so each dopant gives about 0.3 free electrons to the host's conduction band, or 2.6×10²⁰ cm⁻³. That is our estimate of what the band holds once it has one Fermi level with those states, whose own levels are held fixed. The run's coarse k-mesh counts 0.15. It's more sensitive still to the dopant's bonds, which are r²SCAN's in every method. ", "moment_bohr_magnetons": {"in_the_dopant's_sphere": 0.62, "in_its_neighbours'": -0.05}, "undoped_gap_eV": 2.192, "gap_change_eV": 0.106, "conduction_edge": {"shift_eV": 0.108, "weight_kept_percent": 95, "on_the_dopant_percent": 0.8, "minority_spin_over_majority_eV": 0.01}, "valence_edge": {"shift_eV": 0.002, "weight_kept_percent": 100, "on_the_dopant_percent": 0.0, "minority_spin_over_majority_eV": -0.002}, "free_electrons": {"with_the_dopant": {"fermi_level_above_the_conduction_edge_eV": 0.522, "fermi_level_above_the_valence_edge_eV": 2.82, "absorption_edge's_rise_eV": 0.703, "optical_mass_in_electron_masses": 0.314, "unscreened_plasma_energy_eV": 1.07}, "undoped_with_rigid_bands": {"fermi_level_above_the_conduction_edge_eV": 0.545, "absorption_edge's_rise_eV": 0.621, "optical_mass_in_electron_masses": 0.306, "optical_mass_by_axis": {"across c": 0.328, "along c": 0.271}, "unscreened_plasma_energy_eV": 1.08, "states_at_the_fermi_level_per_eV_cm3": 8.1e+20}}, "conduction_band_at_the_level_that_0.5_electrons_for_each_dopant_would_reach": {"slope_over_the_undoped_band's": 0.97, "with_only_the_seven_nearest_put_down_to_the_array": 0.97, "with_the_array's_own_slowing": 0.95, "weight_kept_percent": 96, "on_the_dopant_percent": 0.3, "on_the_replaced_atom_when_undoped_percent": 1.8}, "scattering_potential_for_electrons_eV_ang3": 80.0, "dopant's_own_levels": [{"shell": "d", "lies": "in the conduction band", "spin": "majority", "mean_eV": 2.81, "range_eV": [2.78, 2.82], "filled_percent": 85, "on_the_dopant_percent": 73}, {"shell": "d", "lies": "in the conduction band", "spin": "majority", "mean_eV": 4.43, "range_eV": [4.16, 4.58], "filled_percent": 0, "on_the_dopant_percent": 71}, {"shell": "d", "lies": "in the conduction band", "spin": "minority", "mean_eV": 4.76, "range_eV": [4.5, 5.1], "filled_percent": 0, "on_the_dopant_percent": 60}], "energies_looked_at_eV": [-1.2, 5.8]}, "no_result": {"HSE06": "It wasn't run in this cell."}}, "run_times": ["PBEsol relaxation of a doped cell in VASP, 6 runs (72 atoms): 274 to 1,068 s each on 16 vCPUs (AMD EPYC, Intel Xeon).", "r²SCAN relaxation of a doped cell in VASP, 8 runs (72 to 96 atoms): 1,329 to 4,486 s each on 32 vCPUs (AMD EPYC, Intel Xeon).", "r²SCAN bands of the doped cell in VASP (96 atoms): 1,988 s on 32 vCPUs (AMD EPYC).", "r²SCAN bands of the undoped cell in VASP (96 atoms): 797 s on 32 vCPUs (AMD EPYC).", "TASK bands of the doped cell in VASP (96 atoms): 2,499 s on 32 vCPUs (AMD EPYC).", "TASK bands of the undoped cell in VASP (96 atoms): 918 s on 32 vCPUs (AMD EPYC).", "LAK bands of the doped cell in VASP (96 atoms): 1,252 s on 32 vCPUs (AMD EPYC).", "LAK bands of the undoped cell in VASP (96 atoms): 980 s on 32 vCPUs (AMD EPYC).", "r²SCAN stress of the doped cell in VASP (96 atoms): 2,540 s on 32 vCPUs (AMD EPYC).", "r²SCAN stress of the undoped cell in VASP (96 atoms): 1,261 s on 32 vCPUs (AMD EPYC)."]}